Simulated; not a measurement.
{"formula": "Tl2PtBr2Cl2", "space_group": "Pmm2", "property": "spin–orbit splittings at the band edges", "method": {"name": "r²SCAN with spin–orbit coupling", "program": "dft", "known_error": "In our tests on 11 semiconductors with no atom heavier than tellurium, r²SCAN's split-off energies were typically 5% under the measured ones (in Carrier and Wei, arXiv:cond-mat/0403409), while its gaps are usually too narrow, and its spin splittings have had only one test against measurement (Sakano et al., arXiv:1205.3005)."}, "notes": ["The bands, and so the gap, were made self-consistent with spin–orbit coupling, with no atom moved.", "Coordinates of k are in the reciprocal axes of the conventional cell.", "The remaining notes are on the crystal's structure and ground state.", "In our tests on compounds of Rh, Ir, Pd, Pt or Au with oxygen or a halogen, the gap in r²SCAN+rVV10 was typically 30 to 50% narrower than HSE06's, which may itself be too wide."], "caution": "Some of these results are doubtful; see the notes after them.", "values": {"r²SCAN_gap_without_the_coupling_eV": 1.33, "r²SCAN_gap_with_the_coupling_eV": 1.27, "valence_top_at": "Γ", "conduction_bottom_at": "zone-boundary point k = (0, 0.5, 0.5)", "valence_spin_splitting_meV": 0, "valence_spin_splitting_coefficient_α_eV_Å": 0.06, "conduction_spin_splitting_meV": 0, "conduction_spin_splitting_coefficient_α_eV_Å": "under 0.05"}, "structure": {"cell": {"a": 4.231, "b": 7.213, "c": 7.185}, "sites": [["Tl", "1a", 0, 0, 0], ["Tl", "1b", 0, 0.5, 0.4681], ["Pt", "1c", 0.5, 0, 0.4846], ["Br", "2h", 0.5, 0.2395, 0.7234], ["Cl", "2h", 0.5, 0.2274, 0.2558]], "relaxed_in": "r²SCAN+rVV10", "starting_structure": "a calculated one from the Open Quantum Materials Database"}, "ground_state": {"method": "r²SCAN+rVV10", "program": "dft", "energy_above_hull_meV_per_atom": 48, "magnetic_order": "none"}, "notes_on_the_results": {"notes": ["r²SCAN's gap with the coupling, 1.27 eV, is well under HSE06's with spin–orbit coupling, 2.12, which can make the spin splittings many times too large.", "Without the coupling, neither edge is a threefold level that lies clear of the other bands, so no split-off energy is given.", "Spins at the valence edge: the band's two branches lie within 1 meV of each other. Near Γ they part by 2αk, with a linear coefficient α of 0.06 eV Å along [0 1 0], 0.05 along [1 0 0], and next to nothing at right angles to both. The spins circle round the point at right angles to k, in Rashba's pattern. Their component along any one axis makes up at most 52% of their squared length, with each direction of k weighted by its splitting squared. Rashba's pattern makes up 100% of the spins' squared length, with the same weights.", "Spins at the conduction edge: the band's two branches lie within 1 meV of each other. Near the zone-boundary point k = (0, 0.5, 0.5) they have no splitting that is linear in k, or one with a coefficient under 0.05 eV Å. The fit gives about 0.037, which is too small to be resolved here."]}, "run_times": {"this_property": ["r²SCAN single point, 2 runs (7 atoms): 12 s (48 k-points) and 22 s (168 k-points) on 4 vCPUs (Intel Xeon).", "r²SCAN single point with band energies, 2 runs (7 atoms, 48 k-points): 14 s (bands at 69 k-points) and 15 s (bands at 15 k-points) on 4 vCPUs (Intel Xeon).", "r²SCAN+SOC single point with band energies (7 atoms, 48 k-points, with a search for the band edges over many further k-points): 35 s on 16 vCPUs (Intel Xeon).", "Together these used 14 vCPU-minutes."]}}